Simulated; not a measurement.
{"material": "amorphous Hf₀.₆Si₀.₄O₂ on GaN", "family": "amorphous insulators on GaN and silicon carbide", "design": {"channel": "GaN", "host": "Hf", "guest": "Si", "share": 0.4, "nitrogen": 0}, "what": "one periodic stack of amorphous Hf₀.₆Si₀.₄O₂ and GaN(0001), with two interfaces", "formula": "Ga120Hf22H18N120O83Si15", "method": "Quenched from the melt with the learned potential PET-MAD, and partly relaxed in r²SCAN with the channel's inner planes held. The barriers use this stack's line-up, HSE06 edges for the channel, and dielectric-dependent PBE0 edges for the vibrating glass. The channel is two mirrored halves, whose backs are capped with hydrogen and face each other across a gap.", "check_against_measurements": {"summary": "Barriers for holes were compared with 18 photoemission values from three groups, mostly of simple oxides on GaN. A change of insulator within one group's values was 0.63 eV off, against 1.03 eV for predicting no change, but among the metal oxides alone it was hardly better than predicting no change. Barriers for electrons failed the same check (1.6 eV off, no better than no change), and oxynitrides, the interface's own dipole and the other properties are unchecked.", "properties": {"barrier for holes": {"bar": "missed, with an error in a change of 0.63 eV, where 0.5 was allowed and predicting no change gives 1.03", "least_change_taken_as_resolved": "0.65 eV"}}, "failed": {"barrier for electrons": "an error in a change of 1.63 eV, against a bar of 0.50 and 1.60 for predicting no change"}}, "known_limit": "Against 12 measured cases on GaN and SiC, ten of this method's conduction edges were within about 0.8 eV, as often high as low. MgO's was about 3 eV too low, and that of an oxide of Al and Ti 1.5 eV too high. So a change in the barrier for electrons between insulators was no better than predicting none.", "caveats": ["By our own rule, a cell is partly crystallised if its cations' strongest Bragg peak is over half a perfect crystal's. Glassy ones have 0.15 to 0.4 of it, and some lie between.", "The hybrid's gaps of these glasses can miss those of real films by about 2 eV either way. Silica's is 9.9 eV against a measured 8.9 (Afanas'ev and Stesmans, 2000), and MgO's barriers on GaN are 2.3 eV for holes and 0.1 for electrons, against a measured 1.2 and 2.8 (Supardan and colleagues, 2019)."], "against_photoemission": "This very pair wasn't compared. In the check's HfO₂ on GaN, the barrier for holes is 0.31 eV above the median of 2 series of measurements (whose values span 1.3 eV). This design may miss by another amount.", "quench_ps": 14.1, "partly_crystallised": false, "strongest_bragg_peak_of_the_cations": 0.27, "barriers_ev": {"electrons": 2.761, "holes": 1.462}, "r2scan_gap_at_one_k_point_ev": 2.415, "largest_force_left_ev_angstrom": 0.109, "structure_from_learned_potential": {"lattice_angstrom": [[9.567, 5.524, 0.0], [-9.567, 5.524, 0.0], [0.0, 0.0, 47.166]], "sites_fractional": [["Ga", 0.0003, 0.5023, 0.5948], ["Ga", 0.1737, 0.835, 0.5952], ["Ga", 0.0043, 0.0097, 0.5956], ["Ga", 0.1644, 0.3355, 0.5937], ["Ga", 0.3344, 0.6661, 0.594], ["Ga", 0.3353, 0.1677, 0.5934], ["Ga", 0.5069, 0.5032, 0.5952], ["Ga", 0.6718, 0.8352, 0.596], ["Ga", 0.5016, 0.0024, 0.5941], ["Ga", 0.6671, 0.3339, 0.595], ["Ga", 0.8353, 0.6715, 0.5949], ["Ga", 0.8274, 0.1633, 0.5932], ["N", 0.1685, 0.6671, 0.5807], ["N", 0.3342, 0.0002, 0.5805], ["N", 0.1705, 0.1724, 0.5809], ["N", 0.3369, 0.5009, 0.5819], ["N", 0.5026, 0.8338, 0.5825], ["N", 0.5012, 0.3352, 0.5811], ["N", 0.671, 0.6697, 0.5804], ["N", 0.8355, 0.9986, 0.5806], ["N", 0.6641, 0.1674, 0.58], ["N", 0.8349, 0.5039, 0.5824], ["N", 0.0056, 0.8392, 0.5834], ["N", 0.9957, 0.3337, 0.5808], ["Ga", 0.1668, 0.6668, 0.5396], ["Ga", 0.3334, 0.9998, 0.5395], ["Ga", 0.167, 0.1672, 0.5396], ["Ga", 0.3344, 0.5, 0.54], ["Ga", 0.501, 0.8335, 0.5402], ["Ga", 0.5003, 0.3339, 0.5399], ["Ga", 0.6673, 0.6672, 0.5397], ["Ga", 0.8335, 0.9991, 0.5397], ["Ga", 0.6661, 0.1668, 0.5393], ["Ga", 0.8334, 0.5004, 0.5402], ["Ga", 0.0009, 0.8345, 0.5407], ["Ga", 0.9991, 0.3334, 0.5396], ["N", 0.0, 0.5, 0.5262], ["N", 0.1667, 0.8333, 0.5262], ["N", 0.0, 0.0, 0.5262], ["N", 0.1667, 0.3333, 0.5262], ["N", 0.3333, 0.6667, 0.5262], ["N", 0.3333, 0.1667, 0.5262], ["N", 0.5, 0.5, 0.5262], ["N", 0.6667, 0.8333, 0.5262], ["N", 0.5, 0.0, 0.5262], ["N", 0.6667, 0.3333, 0.5262], ["N", 0.8333, 0.6667, 0.5262], ["N", 0.8333, 0.1667, 0.5262], ["Ga", 0.0, 0.5, 0.4847], ["Ga", 0.1667, 0.8333, 0.4847], ["Ga", 0.0, 0.0, 0.4847], ["Ga", 0.1667, 0.3333, 0.4847], ["Ga", 0.3333, 0.6667, 0.4847], ["Ga", 0.3333, 0.1667, 0.4847], ["Ga", 0.5, 0.5, 0.4847], ["Ga", 0.6667, 0.8333, 0.4847], ["Ga", 0.5, 0.0, 0.4847], ["Ga", 0.6667, 0.3333, 0.4847], ["Ga", 0.8333, 0.6667, 0.4847], ["Ga", 0.8333, 0.1667, 0.4847], ["N", 0.1667, 0.6667, 0.4712], ["N", 0.3333, 1.0, 0.4712], ["N", 0.1667, 0.1667, 0.4712], ["N", 0.3333, 0.5, 0.4712], ["N", 0.5, 0.8333, 0.4712], ["N", 0.5, 0.3333, 0.4712], ["N", 0.6667, 0.6667, 0.4712], ["N", 0.8333, 1.0, 0.4712], ["N", 0.6667, 0.1667, 0.4712], ["N", 0.8333, 0.5, 0.4712], ["N", 0.0, 0.8333, 0.4712], ["N", 1.0, 0.3333, 0.4712], ["Ga", 0.1667, 0.6667, 0.4297], ["Ga", 0.3333, 1.0, 0.4297], ["Ga", 0.1667, 0.1667, 0.4297], ["Ga", 0.3333, 0.5, 0.4297], ["Ga", 0.5, 0.8333, 0.4297], ["Ga", 0.5, 0.3333, 0.4297], ["Ga", 0.6667, 0.6667, 0.4297], ["Ga", 0.8333, 1.0, 0.4297], ["Ga", 0.6667, 0.1667, 0.4297], ["Ga", 0.8333, 0.5, 0.4297], ["Ga", 0.0, 0.8333, 0.4297], ["Ga", 1.0, 0.3333, 0.4297], ["N", 0.0, 0.5, 0.4161], ["N", 0.1667, 0.8333, 0.4161], ["N", 0.0, 0.0, 0.4161], ["N", 0.1667, 0.3333, 0.4161], ["N", 0.3333, 0.6667, 0.4161], ["N", 0.3333, 0.1667, 0.4161], ["N", 0.5, 0.5, 0.4161], ["N", 0.6667, 0.8333, 0.4161], ["N", 0.5, 0.0, 0.4161], ["N", 0.6667, 0.3333, 0.4161], ["N", 0.8333, 0.6667, 0.4161], ["N", 0.8333, 0.1667, 0.4161], ["Ga", 0.0, 0.5, 0.3746], ["Ga", 0.1667, 0.8333, 0.3746], ["Ga", 0.0, 0.0, 0.3746], ["Ga", 0.1667, 0.3333, 0.3746], ["Ga", 0.3333, 0.6667, 0.3746], ["Ga", 0.3333, 0.1667, 0.3746], ["Ga", 0.5, 0.5, 0.3746], ["Ga", 0.6667, 0.8333, 0.3746], ["Ga", 0.5, 0.0, 0.3746], ["Ga", 0.6667, 0.3333, 0.3746], ["Ga", 0.8333, 0.6667, 0.3746], ["Ga", 0.8333, 0.1667, 0.3746], ["N", 0.1667, 0.6667, 0.361], ["N", 0.3333, 1.0, 0.361], ["N", 0.1667, 0.1667, 0.361], ["N", 0.3333, 0.5, 0.361], ["N", 0.5, 0.8333, 0.361], ["N", 0.5, 0.3333, 0.361], ["N", 0.6667, 0.6667, 0.361], ["N", 0.8333, 1.0, 0.361], ["N", 0.6667, 0.1667, 0.361], ["N", 0.8333, 0.5, 0.361], ["N", 0.0, 0.8333, 0.361], ["N", 1.0, 0.3333, 0.361], ["H", 0.3333, 1.0, 0.3394], ["H", 0.1667, 0.1667, 0.3394], ["H", 0.3333, 0.5, 0.3394], ["H", 0.5, 0.8333, 0.3394], ["H", 0.6667, 0.6667, 0.3394], ["H", 0.6667, 0.1667, 0.3394], ["H", 0.8333, 0.5, 0.3394], ["H", 0.0, 0.8333, 0.3394], ["H", 1.0, 0.3333, 0.3394], ["Ga", 0.9982, 0.5014, 0.9995], ["Ga", 0.1633, 0.836, 0.9973], ["Ga", 0.9987, 0.0031, 0.002], ["Ga", 0.1645, 0.333, 0.9999], ["Ga", 0.3312, 0.6685, 0.9994], ["Ga", 0.3336, 0.166, 0.0018], ["Ga", 0.5004, 0.5036, 0.0003], ["Ga", 0.6701, 0.8355, 1.0], ["Ga", 0.501, 0.0055, 0.0011], ["Ga", 0.6685, 0.335, 0.0024], ["Ga", 0.8284, 0.6656, 0.0018], ["Ga", 0.8311, 0.1672, 0.0008], ["N", 0.165, 0.6707, 0.0123], ["N", 0.3285, 0.9968, 0.0139], ["N", 0.1676, 0.1699, 0.0138], ["N", 0.3291, 0.5014, 0.013], ["N", 0.4992, 0.8339, 0.0121], ["N", 0.4992, 0.3354, 0.014], ["N", 0.6638, 0.6688, 0.0148], ["N", 0.8333, 0.0019, 0.0153], ["N", 0.6667, 0.1671, 0.015], ["N", 0.8356, 0.5006, 0.0151], ["N", 0.0002, 0.8356, 0.0128], ["N", 1.0, 0.3355, 0.0131], ["Ga", 0.1663, 0.6676, 0.0543], ["Ga", 0.3321, 0.9987, 0.0551], ["Ga", 0.1669, 0.1675, 0.0553], ["Ga", 0.3328, 0.5003, 0.0547], ["Ga", 0.5002, 0.8332, 0.0544], ["Ga", 0.5002, 0.3341, 0.0553], ["Ga", 0.6663, 0.6672, 0.0554], ["Ga", 0.833, 0.0, 0.0557], ["Ga", 0.667, 0.1665, 0.0557], ["Ga", 0.8342, 0.4999, 0.0556], ["Ga", 0.0008, 0.8336, 0.0547], ["Ga", 1.0, 0.3338, 0.0548], ["N", 0.0, 0.5, 0.0686], ["N", 0.1667, 0.8333, 0.0686], ["N", 0.0, 0.0, 0.0686], ["N", 0.1667, 0.3333, 0.0686], ["N", 0.3333, 0.6667, 0.0686], ["N", 0.3333, 0.1667, 0.0686], ["N", 0.5, 0.5, 0.0686], ["N", 0.6667, 0.8333, 0.0686], ["N", 0.5, 0.0, 0.0686], ["N", 0.6667, 0.3333, 0.0686], ["N", 0.8333, 0.6667, 0.0686], ["N", 0.8333, 0.1667, 0.0686], ["Ga", 0.0, 0.5, 0.1101], ["Ga", 0.1667, 0.8333, 0.1101], ["Ga", 0.0, 0.0, 0.1101], ["Ga", 0.1667, 0.3333, 0.1101], ["Ga", 0.3333, 0.6667, 0.1101], ["Ga", 0.3333, 0.1667, 0.1101], ["Ga", 0.5, 0.5, 0.1101], ["Ga", 0.6667, 0.8333, 0.1101], ["Ga", 0.5, 0.0, 0.1101], ["Ga", 0.6667, 0.3333, 0.1101], ["Ga", 0.8333, 0.6667, 0.1101], ["Ga", 0.8333, 0.1667, 0.1101], ["N", 0.1667, 0.6667, 0.1237], ["N", 0.3333, 1.0, 0.1237], ["N", 0.1667, 0.1667, 0.1237], ["N", 0.3333, 0.5, 0.1237], ["N", 0.5, 0.8333, 0.1237], ["N", 0.5, 0.3333, 0.1237], ["N", 0.6667, 0.6667, 0.1237], ["N", 0.8333, 1.0, 0.1237], ["N", 0.6667, 0.1667, 0.1237], ["N", 0.8333, 0.5, 0.1237], ["N", 0.0, 0.8333, 0.1237], ["N", 1.0, 0.3333, 0.1237], ["Ga", 0.1667, 0.6667, 0.1652], ["Ga", 0.3333, 1.0, 0.1652], ["Ga", 0.1667, 0.1667, 0.1652], ["Ga", 0.3333, 0.5, 0.1652], ["Ga", 0.5, 0.8333, 0.1652], ["Ga", 0.5, 0.3333, 0.1652], ["Ga", 0.6667, 0.6667, 0.1652], ["Ga", 0.8333, 1.0, 0.1652], ["Ga", 0.6667, 0.1667, 0.1652], ["Ga", 0.8333, 0.5, 0.1652], ["Ga", 0.0, 0.8333, 0.1652], ["Ga", 1.0, 0.3333, 0.1652], ["N", 0.0, 0.5, 0.1788], ["N", 0.1667, 0.8333, 0.1788], ["N", 0.0, 0.0, 0.1788], ["N", 0.1667, 0.3333, 0.1788], ["N", 0.3333, 0.6667, 0.1788], ["N", 0.3333, 0.1667, 0.1788], ["N", 0.5, 0.5, 0.1788], ["N", 0.6667, 0.8333, 0.1788], ["N", 0.5, 0.0, 0.1788], ["N", 0.6667, 0.3333, 0.1788], ["N", 0.8333, 0.6667, 0.1788], ["N", 0.8333, 0.1667, 0.1788], ["Ga", 0.0, 0.5, 0.2203], ["Ga", 0.1667, 0.8333, 0.2203], ["Ga", 0.0, 0.0, 0.2203], ["Ga", 0.1667, 0.3333, 0.2203], ["Ga", 0.3333, 0.6667, 0.2203], ["Ga", 0.3333, 0.1667, 0.2203], ["Ga", 0.5, 0.5, 0.2203], ["Ga", 0.6667, 0.8333, 0.2203], ["Ga", 0.5, 0.0, 0.2203], ["Ga", 0.6667, 0.3333, 0.2203], ["Ga", 0.8333, 0.6667, 0.2203], ["Ga", 0.8333, 0.1667, 0.2203], ["N", 0.1667, 0.6667, 0.2338], ["N", 0.3333, 1.0, 0.2338], ["N", 0.1667, 0.1667, 0.2338], ["N", 0.3333, 0.5, 0.2338], ["N", 0.5, 0.8333, 0.2338], ["N", 0.5, 0.3333, 0.2338], ["N", 0.6667, 0.6667, 0.2338], ["N", 0.8333, 1.0, 0.2338], ["N", 0.6667, 0.1667, 0.2338], ["N", 0.8333, 0.5, 0.2338], ["N", 0.0, 0.8333, 0.2338], ["N", 1.0, 0.3333, 0.2338], ["H", 0.3333, 1.0, 0.2555], ["H", 0.1667, 0.1667, 0.2555], ["H", 0.3333, 0.5, 0.2555], ["H", 0.5, 0.8333, 0.2555], ["H", 0.6667, 0.6667, 0.2555], ["H", 0.6667, 0.1667, 0.2555], ["H", 0.8333, 0.5, 0.2555], ["H", 0.0, 0.8333, 0.2555], ["H", 1.0, 0.3333, 0.2555], ["O", 0.228, 0.8308, 0.9053], ["O", 0.1045, 0.9761, 0.9135], ["O", 0.3276, 0.8114, 0.7366], ["Si", 0.155, 0.502, 0.6454], ["Hf", 0.5481, 0.7622, 0.877], ["Si", 0.1006, 0.8296, 0.923], ["O", 0.1064, 0.1196, 0.791], ["O", 0.9008, 0.8785, 0.734], ["Hf", 0.1393, 0.3021, 0.8036], ["O", 0.1654, 0.4955, 0.6795], ["O", 0.3574, 0.4576, 0.7019], ["O", 0.0218, 0.8501, 0.78], ["Hf", 0.3602, 0.8293, 0.6602], ["Hf", 0.1263, 0.0637, 0.8668], ["O", 0.9619, 0.6855, 0.9171], ["O", 0.2912, 0.0487, 0.8675], ["O", 0.6562, 0.3121, 0.633], ["Si", 0.9626, 0.2809, 0.7466], ["O", 0.1761, 0.4872, 0.8335], ["O", 0.5711, 0.5511, 0.7959], ["O", 0.8899, 0.9935, 0.8619], ["O", 0.6439, 0.8192, 0.8392], ["O", 0.7889, 0.1142, 0.6299], ["O", 0.3079, 0.4136, 0.7833], ["Hf", 0.6617, 0.4632, 0.7759], ["O", 0.5681, 0.1038, 0.7401], ["O", 0.8535, 0.3912, 0.8572], ["Hf", 0.1804, 0.1671, 0.9354], ["Hf", 0.9193, 0.1376, 0.6589], ["Hf", 0.833, 0.3875, 0.6982], ["O", 0.551, 0.5255, 0.633], ["O", 0.8341, 0.6873, 0.6362], ["O", 0.206, 0.7957, 0.6882], ["Si", 0.8414, 0.0119, 0.9514], ["O", 0.3055, 0.6724, 0.9584], ["O", 0.4898, 0.0252, 0.9628], ["Hf", 0.2059, 0.4022, 0.8735], ["Si", 0.7864, 0.955, 0.8312], ["Hf", 0.1884, 0.1061, 0.6638], ["O", 0.6637, 0.6588, 0.6813], ["O", 0.822, 0.3505, 0.9141], ["O", 0.1627, 0.3321, 0.9583], ["Si", 0.3305, 0.635, 0.8334], ["O", 0.1282, 0.2334, 0.6823], ["Hf", 0.0158, 0.7362, 0.6617], ["O", 0.2763, 0.0136, 0.7271], ["O", 0.4521, 0.7588, 0.6891], ["O", 0.0603, 0.9178, 0.6765], ["O", 0.3778, 0.2828, 0.9187], ["O", 0.6333, 0.4254, 0.9197], ["O", 0.3735, 0.1918, 0.6842], ["O", 0.8112, 0.6334, 0.9649], ["O", 0.0287, 0.5273, 0.6346], ["Si", 0.9448, 0.7771, 0.7506], ["O", 0.9971, 0.0324, 0.9625], ["O", 0.3275, 0.1577, 0.9625], ["O", 0.1747, 0.2476, 0.8449], ["Hf", 0.3725, 0.8671, 0.9363], ["O", 0.6289, 0.2856, 0.6927], ["O", 0.1098, 0.357, 0.7285], ["O", 0.5252, 0.3503, 0.7475], ["O", 0.7115, 0.8667, 0.962], ["O", 0.3954, 0.5713, 0.858], ["Si", 0.4453, 0.5685, 0.7823], ["O", 0.4762, 0.9924, 0.6335], ["Hf", 0.1658, 0.4941, 0.938], ["Si", 0.0195, 0.9601, 0.8019], ["Si", 0.2164, 0.8488, 0.7223], ["Hf", 0.5197, 0.6445, 0.7086], ["O", 0.3129, 0.4903, 0.9109], ["O", 0.5521, 0.1166, 0.8487], ["O", 0.4795, 0.0071, 0.6861], ["O", 0.6614, 0.8688, 0.7274], ["O", 0.3042, 0.6455, 0.635], ["Si", 0.1913, 0.3853, 0.6989], ["Si", 0.8262, 0.0543, 0.8868], ["O", 0.6994, 0.3438, 0.8007], ["O", 0.8658, 0.0208, 0.9175], ["O", 0.8347, 0.1459, 0.9626], ["O", 0.4374, 0.8021, 0.905], ["O", 0.173, 0.8456, 0.9558], ["Hf", 0.4653, 0.1888, 0.7227], ["O", 0.9131, 0.5809, 0.687], ["O", 0.8842, 0.1133, 0.7396], ["O", 0.0728, 0.9468, 0.8327], ["O", 0.4853, 0.6261, 0.7504], ["O", 0.6739, 0.8039, 0.6343], ["O", 0.0047, 0.4992, 0.9592], ["O", 0.4719, 0.0629, 0.9112], ["O", 0.0778, 0.4623, 0.8955], ["Hf", 0.7271, 0.239, 0.8307], ["O", 0.8459, 0.9967, 0.6889], ["O", 0.4899, 0.5228, 0.9627], ["O", 0.6206, 0.674, 0.9011], ["O", 0.0585, 0.7567, 0.7331], ["O", 0.1861, 0.8195, 0.6346], ["Hf", 0.5123, 0.1739, 0.6566], ["O", 0.9097, 0.2187, 0.8798], ["Si", 0.8311, 0.9674, 0.7226], ["Hf", 0.4092, 0.9672, 0.8724], ["Hf", 0.8266, 0.5091, 0.9382], ["O", 0.6745, 0.3266, 0.9639], ["O", 0.0347, 0.0704, 0.6335], ["Hf", 0.5166, 0.9284, 0.722], ["O", 0.361, 0.7799, 0.8488], ["O", 0.9014, 0.2861, 0.6775], ["O", 0.8727, 0.3531, 0.737], ["O", 0.4024, 0.6628, 0.8025], ["O", 0.8567, 0.9189, 0.8053], ["O", 0.7903, 0.1009, 0.8241], ["O", 0.6624, 0.9803, 0.8825], ["Hf", 0.503, 0.503, 0.9231], ["Hf", 0.5098, 0.2198, 0.9372], ["O", 0.9949, 0.307, 0.78], ["Si", 0.6753, 0.6677, 0.6469], ["Si", 0.9065, 0.3616, 0.8867], ["O", 0.3364, 0.1501, 0.6326], ["O", 0.1386, 0.2186, 0.8972], ["O", 0.8136, 0.623, 0.756], ["O", 0.1405, 0.3607, 0.6321]]}, "structure_after_r2scan": {"lattice_angstrom": [[9.567, 5.524, 0.0], [-9.567, 5.524, 0.0], [0.0, 0.0, 47.166]], "sites_fractional": [["Ga", 0.9992, 0.5001, 0.5949], ["Ga", 0.1723, 0.8329, 0.5955], ["Ga", 0.0023, 0.0072, 0.5956], ["Ga", 0.163, 0.333, 0.5937], ["Ga", 0.3326, 0.6637, 0.5941], ["Ga", 0.334, 0.1656, 0.5937], ["Ga", 0.5053, 0.5014, 0.595], ["Ga", 0.6707, 0.8333, 0.596], ["Ga", 0.5004, 0.0002, 0.5947], ["Ga", 0.665, 0.3314, 0.5954], ["Ga", 0.8337, 0.6693, 0.5949], ["Ga", 0.8266, 0.1617, 0.5932], ["N", 0.1673, 0.6652, 0.5807], ["N", 0.3333, 0.9983, 0.5806], ["N", 0.1692, 0.1702, 0.5809], ["N", 0.3353, 0.499, 0.5818], ["N", 0.5011, 0.8316, 0.5827], ["N", 0.4998, 0.3334, 0.5811], ["N", 0.6699, 0.6679, 0.5803], ["N", 0.8343, 0.997, 0.5806], ["N", 0.6626, 0.1654, 0.5802], ["N", 0.8334, 0.5014, 0.5825], ["N", 0.0043, 0.8372, 0.5833], ["N", 0.9949, 0.3321, 0.5808], ["Ga", 0.1667, 0.6667, 0.5397], ["Ga", 0.3334, 0.9996, 0.5397], ["Ga", 0.167, 0.1671, 0.5397], ["Ga", 0.3341, 0.4999, 0.54], ["Ga", 0.5008, 0.8334, 0.5404], ["Ga", 0.5002, 0.3336, 0.54], ["Ga", 0.6672, 0.6671, 0.5397], ["Ga", 0.8334, 0.999, 0.5398], ["Ga", 0.6658, 0.1666, 0.5395], ["Ga", 0.8331, 0.5001, 0.5403], ["Ga", 0.0008, 0.8343, 0.5407], ["Ga", 0.9989, 0.3332, 0.5397], ["N", 0.0, 0.5, 0.5262], ["N", 0.1667, 0.8333, 0.5262], ["N", 0.0, 0.0, 0.5262], ["N", 0.1667, 0.3333, 0.5262], ["N", 0.3333, 0.6667, 0.5262], ["N", 0.3333, 0.1667, 0.5262], ["N", 0.5, 0.5, 0.5262], ["N", 0.6667, 0.8333, 0.5262], ["N", 0.5, 0.0, 0.5262], ["N", 0.6667, 0.3333, 0.5262], ["N", 0.8333, 0.6667, 0.5262], ["N", 0.8333, 0.1667, 0.5262], ["Ga", 0.0, 0.5, 0.4847], ["Ga", 0.1667, 0.8333, 0.4847], ["Ga", 0.0, 0.0, 0.4847], ["Ga", 0.1667, 0.3333, 0.4847], ["Ga", 0.3333, 0.6667, 0.4847], ["Ga", 0.3333, 0.1667, 0.4847], ["Ga", 0.5, 0.5, 0.4847], ["Ga", 0.6667, 0.8333, 0.4847], ["Ga", 0.5, 0.0, 0.4847], ["Ga", 0.6667, 0.3333, 0.4847], ["Ga", 0.8333, 0.6667, 0.4847], ["Ga", 0.8333, 0.1667, 0.4847], ["N", 0.1667, 0.6667, 0.4712], ["N", 0.3333, 1.0, 0.4712], ["N", 0.1667, 0.1667, 0.4712], ["N", 0.3333, 0.5, 0.4712], ["N", 0.5, 0.8333, 0.4712], ["N", 0.5, 0.3333, 0.4712], ["N", 0.6667, 0.6667, 0.4712], ["N", 0.8333, 1.0, 0.4712], ["N", 0.6667, 0.1667, 0.4712], ["N", 0.8333, 0.5, 0.4712], ["N", 0.0, 0.8333, 0.4712], ["N", 1.0, 0.3333, 0.4712], ["Ga", 0.1667, 0.6667, 0.4297], ["Ga", 0.3333, 1.0, 0.4297], ["Ga", 0.1667, 0.1667, 0.4297], ["Ga", 0.3333, 0.5, 0.4297], ["Ga", 0.5, 0.8333, 0.4297], ["Ga", 0.5, 0.3333, 0.4297], ["Ga", 0.6667, 0.6667, 0.4297], ["Ga", 0.8333, 1.0, 0.4297], ["Ga", 0.6667, 0.1667, 0.4297], ["Ga", 0.8333, 0.5, 0.4297], ["Ga", 0.0, 0.8333, 0.4297], ["Ga", 1.0, 0.3333, 0.4297], ["N", 0.0, 0.5, 0.4161], ["N", 0.1667, 0.8333, 0.4161], ["N", 0.0, 0.0, 0.4161], ["N", 0.1667, 0.3333, 0.4161], ["N", 0.3333, 0.6667, 0.4161], ["N", 0.3333, 0.1667, 0.4161], ["N", 0.5, 0.5, 0.4161], ["N", 0.6667, 0.8333, 0.4161], ["N", 0.5, 0.0, 0.4161], ["N", 0.6667, 0.3333, 0.4161], ["N", 0.8333, 0.6667, 0.4161], ["N", 0.8333, 0.1667, 0.4161], ["Ga", 0.0, 0.5, 0.3746], ["Ga", 0.1667, 0.8333, 0.3746], ["Ga", 0.0, 0.0, 0.3746], ["Ga", 0.1667, 0.3333, 0.3746], ["Ga", 0.3333, 0.6667, 0.3746], ["Ga", 0.3333, 0.1667, 0.3746], ["Ga", 0.5, 0.5, 0.3746], ["Ga", 0.6667, 0.8333, 0.3746], ["Ga", 0.5, 0.0, 0.3746], ["Ga", 0.6667, 0.3333, 0.3746], ["Ga", 0.8333, 0.6667, 0.3746], ["Ga", 0.8333, 0.1667, 0.3746], ["N", 0.1667, 0.6667, 0.361], ["N", 0.3333, 1.0, 0.361], ["N", 0.1667, 0.1667, 0.361], ["N", 0.3333, 0.5, 0.361], ["N", 0.5, 0.8333, 0.361], ["N", 0.5, 0.3333, 0.361], ["N", 0.6667, 0.6667, 0.361], ["N", 0.8333, 1.0, 0.361], ["N", 0.6667, 0.1667, 0.361], ["N", 0.8333, 0.5, 0.361], ["N", 0.0, 0.8333, 0.361], ["N", 1.0, 0.3333, 0.361], ["H", 0.3333, 1.0, 0.3394], ["H", 0.1667, 0.1667, 0.3394], ["H", 0.3333, 0.5, 0.3394], ["H", 0.5, 0.8333, 0.3394], ["H", 0.6667, 0.6667, 0.3394], ["H", 0.6667, 0.1667, 0.3394], ["H", 0.8333, 0.5, 0.3394], ["H", 0.0, 0.8333, 0.3394], ["H", 1.0, 0.3333, 0.3394], ["Ga", 0.9985, 0.5, 0.999], ["Ga", 0.1634, 0.8346, 0.9971], ["Ga", 0.9992, 0.0019, 0.002], ["Ga", 0.1649, 0.3318, 0.9995], ["Ga", 0.3315, 0.6674, 0.999], ["Ga", 0.3342, 0.1652, 0.0014], ["Ga", 0.5008, 0.5022, 0.9999], ["Ga", 0.6706, 0.8347, 0.9997], ["Ga", 0.5013, 0.0044, 0.0008], ["Ga", 0.6688, 0.3339, 0.0021], ["Ga", 0.829, 0.6641, 0.0013], ["Ga", 0.8317, 0.1662, 0.0004], ["N", 0.1654, 0.6696, 0.012], ["N", 0.3289, 0.9959, 0.0137], ["N", 0.1682, 0.169, 0.0136], ["N", 0.33, 0.5006, 0.0127], ["N", 0.4998, 0.833, 0.012], ["N", 0.4998, 0.3344, 0.0138], ["N", 0.6645, 0.6677, 0.0144], ["N", 0.8338, 0.001, 0.0152], ["N", 0.6673, 0.1661, 0.0148], ["N", 0.836, 0.4994, 0.0148], ["N", 0.0005, 0.8346, 0.0127], ["N", 0.0005, 0.3344, 0.0129], ["Ga", 0.1662, 0.6674, 0.0541], ["Ga", 0.3321, 0.9986, 0.0549], ["Ga", 0.167, 0.1676, 0.0552], ["Ga", 0.3328, 0.5002, 0.0545], ["Ga", 0.5002, 0.8331, 0.0543], ["Ga", 0.5001, 0.3339, 0.0551], ["Ga", 0.6663, 0.6671, 0.0552], ["Ga", 0.833, 0.0, 0.0556], ["Ga", 0.6671, 0.1664, 0.0555], ["Ga", 0.8343, 0.4998, 0.0554], ["Ga", 0.0008, 0.8333, 0.0546], ["Ga", 1.0, 0.3336, 0.0546], ["N", 0.0, 0.5, 0.0686], ["N", 0.1667, 0.8333, 0.0686], ["N", 0.0, 0.0, 0.0686], ["N", 0.1667, 0.3333, 0.0686], ["N", 0.3333, 0.6667, 0.0686], ["N", 0.3333, 0.1667, 0.0686], ["N", 0.5, 0.5, 0.0686], ["N", 0.6667, 0.8333, 0.0686], ["N", 0.5, 0.0, 0.0686], ["N", 0.6667, 0.3333, 0.0686], ["N", 0.8333, 0.6667, 0.0686], ["N", 0.8333, 0.1667, 0.0686], ["Ga", 0.0, 0.5, 0.1101], ["Ga", 0.1667, 0.8333, 0.1101], ["Ga", 0.0, 0.0, 0.1101], ["Ga", 0.1667, 0.3333, 0.1101], ["Ga", 0.3333, 0.6667, 0.1101], ["Ga", 0.3333, 0.1667, 0.1101], ["Ga", 0.5, 0.5, 0.1101], ["Ga", 0.6667, 0.8333, 0.1101], ["Ga", 0.5, 0.0, 0.1101], ["Ga", 0.6667, 0.3333, 0.1101], ["Ga", 0.8333, 0.6667, 0.1101], ["Ga", 0.8333, 0.1667, 0.1101], ["N", 0.1667, 0.6667, 0.1237], ["N", 0.3333, 1.0, 0.1237], ["N", 0.1667, 0.1667, 0.1237], ["N", 0.3333, 0.5, 0.1237], ["N", 0.5, 0.8333, 0.1237], ["N", 0.5, 0.3333, 0.1237], ["N", 0.6667, 0.6667, 0.1237], ["N", 0.8333, 1.0, 0.1237], ["N", 0.6667, 0.1667, 0.1237], ["N", 0.8333, 0.5, 0.1237], ["N", 0.0, 0.8333, 0.1237], ["N", 1.0, 0.3333, 0.1237], ["Ga", 0.1667, 0.6667, 0.1652], ["Ga", 0.3333, 1.0, 0.1652], ["Ga", 0.1667, 0.1667, 0.1652], ["Ga", 0.3333, 0.5, 0.1652], ["Ga", 0.5, 0.8333, 0.1652], ["Ga", 0.5, 0.3333, 0.1652], ["Ga", 0.6667, 0.6667, 0.1652], ["Ga", 0.8333, 1.0, 0.1652], ["Ga", 0.6667, 0.1667, 0.1652], ["Ga", 0.8333, 0.5, 0.1652], ["Ga", 0.0, 0.8333, 0.1652], ["Ga", 1.0, 0.3333, 0.1652], ["N", 0.0, 0.5, 0.1788], ["N", 0.1667, 0.8333, 0.1788], ["N", 0.0, 0.0, 0.1788], ["N", 0.1667, 0.3333, 0.1788], ["N", 0.3333, 0.6667, 0.1788], ["N", 0.3333, 0.1667, 0.1788], ["N", 0.5, 0.5, 0.1788], ["N", 0.6667, 0.8333, 0.1788], ["N", 0.5, 0.0, 0.1788], ["N", 0.6667, 0.3333, 0.1788], ["N", 0.8333, 0.6667, 0.1788], ["N", 0.8333, 0.1667, 0.1788], ["Ga", 0.0, 0.5, 0.2203], ["Ga", 0.1667, 0.8333, 0.2203], ["Ga", 0.0, 0.0, 0.2203], ["Ga", 0.1667, 0.3333, 0.2203], ["Ga", 0.3333, 0.6667, 0.2203], ["Ga", 0.3333, 0.1667, 0.2203], ["Ga", 0.5, 0.5, 0.2203], ["Ga", 0.6667, 0.8333, 0.2203], ["Ga", 0.5, 0.0, 0.2203], ["Ga", 0.6667, 0.3333, 0.2203], ["Ga", 0.8333, 0.6667, 0.2203], ["Ga", 0.8333, 0.1667, 0.2203], ["N", 0.1667, 0.6667, 0.2338], ["N", 0.3333, 1.0, 0.2338], ["N", 0.1667, 0.1667, 0.2338], ["N", 0.3333, 0.5, 0.2338], ["N", 0.5, 0.8333, 0.2338], ["N", 0.5, 0.3333, 0.2338], ["N", 0.6667, 0.6667, 0.2338], ["N", 0.8333, 1.0, 0.2338], ["N", 0.6667, 0.1667, 0.2338], ["N", 0.8333, 0.5, 0.2338], ["N", 0.0, 0.8333, 0.2338], ["N", 1.0, 0.3333, 0.2338], ["H", 0.3333, 1.0, 0.2555], ["H", 0.1667, 0.1667, 0.2555], ["H", 0.3333, 0.5, 0.2555], ["H", 0.5, 0.8333, 0.2555], ["H", 0.6667, 0.6667, 0.2555], ["H", 0.6667, 0.1667, 0.2555], ["H", 0.8333, 0.5, 0.2555], ["H", 0.0, 0.8333, 0.2555], ["H", 1.0, 0.3333, 0.2555], ["O", 0.2275, 0.8242, 0.905], ["O", 0.1041, 0.9697, 0.9132], ["O", 0.3167, 0.7937, 0.737], ["Si", 0.1518, 0.4965, 0.6454], ["Hf", 0.5473, 0.7557, 0.8767], ["Si", 0.1002, 0.8232, 0.9227], ["O", 0.1045, 0.1122, 0.7901], ["O", 0.8984, 0.873, 0.7336], ["Hf", 0.1356, 0.2934, 0.8032], ["O", 0.161, 0.4885, 0.6795], ["O", 0.352, 0.4495, 0.7021], ["O", 0.0168, 0.8405, 0.7794], ["Hf", 0.356, 0.8218, 0.6609], ["Hf", 0.1267, 0.0573, 0.8661], ["O", 0.9625, 0.6786, 0.9161], ["O", 0.2919, 0.0426, 0.8666], ["O", 0.6473, 0.3051, 0.6333], ["Si", 0.9561, 0.2721, 0.7465], ["O", 0.1736, 0.4788, 0.8331], ["O", 0.5616, 0.5339, 0.796], ["O", 0.8903, 0.9879, 0.8616], ["O", 0.6435, 0.8143, 0.8391], ["O", 0.787, 0.1137, 0.6298], ["O", 0.3002, 0.4048, 0.782], ["Hf", 0.6564, 0.4525, 0.7756], ["O", 0.5587, 0.0888, 0.741], ["O", 0.8525, 0.3848, 0.8571], ["Hf", 0.1796, 0.1611, 0.9349], ["Hf", 0.9143, 0.132, 0.6591], ["Hf", 0.8242, 0.3787, 0.6987], ["O", 0.5466, 0.5241, 0.6328], ["O", 0.8306, 0.6818, 0.6359], ["O", 0.1983, 0.782, 0.6883], ["Si", 0.8432, 0.0094, 0.9511], ["O", 0.3077, 0.6682, 0.958], ["O", 0.4902, 0.0221, 0.9624], ["Hf", 0.2028, 0.3948, 0.873], ["Si", 0.7869, 0.9497, 0.8311], ["Hf", 0.1822, 0.0981, 0.6639], ["O", 0.6609, 0.653, 0.681], ["O", 0.8209, 0.3427, 0.9141], ["O", 0.1646, 0.3302, 0.9581], ["Si", 0.3278, 0.6273, 0.8329], ["O", 0.1235, 0.2277, 0.6818], ["Hf", 0.011, 0.7276, 0.662], ["O", 0.2672, 0.9967, 0.7278], ["O", 0.4453, 0.7474, 0.6893], ["O", 0.0547, 0.9092, 0.6764], ["O", 0.3776, 0.2763, 0.9179], ["O", 0.634, 0.421, 0.919], ["O", 0.3635, 0.1763, 0.6848], ["O", 0.8226, 0.635, 0.9644], ["O", 0.0267, 0.5236, 0.6346], ["Si", 0.9373, 0.7678, 0.7502], ["O", 0.9978, 0.0289, 0.9624], ["O", 0.3276, 0.1551, 0.9622], ["O", 0.1733, 0.2403, 0.8443], ["Hf", 0.3736, 0.864, 0.9358], ["O", 0.6201, 0.2721, 0.6934], ["O", 0.103, 0.3484, 0.7284], ["O", 0.519, 0.3368, 0.7476], ["O", 0.7121, 0.8644, 0.9617], ["O", 0.3932, 0.5647, 0.8576], ["Si", 0.4405, 0.5572, 0.782], ["O", 0.4729, 0.9858, 0.634], ["Hf", 0.1671, 0.4906, 0.9375], ["Si", 0.018, 0.9529, 0.8012], ["Si", 0.2063, 0.8322, 0.7226], ["Hf", 0.5163, 0.6352, 0.7085], ["O", 0.3112, 0.4845, 0.9103], ["O", 0.5536, 0.1105, 0.8483], ["O", 0.4713, 0.9957, 0.6872], ["O", 0.6562, 0.859, 0.727], ["O", 0.3012, 0.6397, 0.635], ["Si", 0.1857, 0.378, 0.6989], ["Si", 0.8278, 0.0494, 0.8866], ["O", 0.6981, 0.3354, 0.8002], ["O", 0.8698, 0.0189, 0.9173], ["O", 0.8363, 0.1436, 0.9622], ["O", 0.4374, 0.7977, 0.9045], ["O", 0.1728, 0.841, 0.9555], ["Hf", 0.4556, 0.1727, 0.7234], ["O", 0.9047, 0.5709, 0.6867], ["O", 0.8771, 0.1046, 0.7394], ["O", 0.0734, 0.9414, 0.832], ["O", 0.4848, 0.6187, 0.7504], ["O", 0.6755, 0.8029, 0.6342], ["O", 0.0053, 0.4942, 0.9588], ["O", 0.4697, 0.0573, 0.9107], ["O", 0.0768, 0.4573, 0.8952], ["Hf", 0.7277, 0.2333, 0.8303], ["O", 0.8417, 0.9898, 0.6887], ["O", 0.493, 0.514, 0.962], ["O", 0.6199, 0.6669, 0.9003], ["O", 0.0473, 0.7411, 0.7328], ["O", 0.1827, 0.8152, 0.6348], ["Hf", 0.5059, 0.166, 0.6571], ["O", 0.9117, 0.2143, 0.8794], ["Si", 0.8255, 0.9592, 0.7224], ["Hf", 0.4096, 0.9612, 0.8717], ["Hf", 0.8267, 0.504, 0.9378], ["O", 0.674, 0.3248, 0.9638], ["O", 0.0293, 0.0643, 0.6335], ["Hf", 0.5069, 0.9139, 0.723], ["O", 0.3592, 0.7729, 0.8481], ["O", 0.894, 0.2788, 0.6781], ["O", 0.8655, 0.3444, 0.7373], ["O", 0.4008, 0.6538, 0.8022], ["O", 0.8556, 0.912, 0.8052], ["O", 0.7925, 0.0961, 0.824], ["O", 0.6639, 0.9745, 0.8826], ["Hf", 0.5016, 0.4957, 0.9222], ["Hf", 0.5106, 0.2153, 0.9365], ["O", 0.9895, 0.2969, 0.78], ["Si", 0.6733, 0.6646, 0.6468], ["Si", 0.9061, 0.3561, 0.8866], ["O", 0.3312, 0.1446, 0.6328], ["O", 0.1403, 0.2134, 0.8968], ["O", 0.8021, 0.616, 0.7553], ["O", 0.1364, 0.355, 0.6319]]}, "definitions": "The barrier for holes is the channel's valence edge less the insulator's, and that for electrons is the insulator's conduction edge less the channel's. By our own rule, the glass's valence edge passes over one filled level for every 20 anions, which in oxides usually puts it 0.2 to 0.7 eV under the highest, and with nitrogen can put it further. Its conduction edge passes over up to as many empty levels that are spread over fewer than ten atoms.", "run_times": ["r²SCAN and HSE06 on the channel's crystal (4 atoms): 11 s on 16 vCPUs (Intel Xeon).", "melt, quench and vibrations of the glass with PET-MAD, 6 runs (105 atoms): 1,187 to 1,259 s each on 4 vCPUs (Intel Xeon).", "r²SCAN relaxation of the glass in the DFT code, 6 runs (105 atoms): 178 to 429 s each on 16 vCPUs (AMD EPYC, Intel Xeon).", "levels of the glass in the DFT code, once with HSE06 and twice with dielectric-dependent PBE0, 6 runs (105 atoms): 356 to 573 s each on 16 vCPUs (AMD EPYC, Intel Xeon).", "melt and quench of the insulator on the channel with PET-MAD, 10 runs (288 atoms): 1,500 to 2,247 s each on 16 vCPUs (AMD EPYC).", "r²SCAN relaxation of the stack in the DFT code, 10 runs (378 atoms): 423 to 1,807 s each on 16 vCPUs (AMD EPYC, Intel Xeon)."]}